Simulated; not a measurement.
{"formula": "Rb2AgRhCl6", "space_group": "Fm-3m", "property": "phonon spectrum", "method": {"name": "harmonic phonons by finite displacements in r²SCAN+rVV10", "program": "Our DFT code for the forces and phonopy 4.13 for the interpolation, with our own scripts for the force constants and sums", "known_error": "In our tests of r²SCAN, 11 of 136 crystals with a measured structure had an imaginary mode, and in 7 crystals whose lowest mode was at 20i to 73i cm⁻¹, VASP's lay within 9 cm⁻¹ of it."}, "notes": ["The force constants are from frozen waves at 6 distinct wavevectors, on a superlattice that is at least 19 Å across.", "The LO–TO splitting is from Born charges and ε∞ found by perturbation theory in our DFT code with r²SCAN.", "The optical frequencies at Γ are without the shift of the longitudinal modes.", "The zone's boundary is listed only where a wave doubles the cell.", "The dispersion's lines are in the reciprocal axes of the conventional cell, and run from Γ up to the wave that doubles the primitive cell. A point with * is interpolated, which is least sure for the lowest branches, and can make a real mode imaginary. At ζ = 0 the longitudinal modes have their shift for that direction.", "A negative frequency is an imaginary one.", "The remaining notes are on the crystal's structure and ground state.", "r²SCAN+rVV10 puts Cu's and Ag's filled d levels too high, so such a compound's gap is typically 1 to 2 eV too narrow, and can close."], "caution": "Some of these results are doubtful; see the notes after them.", "values": {"has_imaginary_modes": true, "most_imaginary_frequency_cm-1": -18, "most_imaginary_at": "Γ", "highest_frequency_cm-1": 338, "optical_frequencies_at_gamma_cm-1": [-18, -18, -18, 61, 61, 61, 63, 63, 63, 102, 102, 102, 117, 117, 117, 147, 147, 147, 178, 178, 178, 276, 276, 313, 313, 313, 325], "highest_longitudinal_frequency_at_gamma_cm-1": 333, "frequencies_at_zone_boundary_cm-1": {"X": [-10, 47, 47, 49, 49, 58, 64, 64, 64, 74, 74, 79, 105, 105, 111, 119, 121, 121, 132, 132, 150, 176, 176, 178, 276, 296, 301, 306, 306, 311], "L": [40, 40, 43, 46, 46, 64, 64, 66, 66, 74, 74, 91, 91, 95, 96, 109, 124, 124, 140, 140, 145, 161, 161, 181, 279, 279, 295, 295, 316, 338]}, "dispersion_cm-1": {"(ζ, 0, 0)": {"ζ = 0": [-18, -18, -18, 0, 0, 0, 61, 61, 61, 63, 63, 69, 102, 102, 112, 117, 117, 117, 147, 147, 147, 178, 178, 178, 276, 276, 313, 313, 325, 333], "ζ = 1/2": [-14, 29, 29, 39, 39, 56, 59, 62, 62, 65, 65, 91, 98, 103, 103, 118, 118, 118, 141, 141, 149, 170, 177, 177, 276, 288, 309, 309, 310, 325], "ζ = 1": [-10, 47, 47, 49, 49, 58, 64, 64, 64, 74, 74, 79, 105, 105, 111, 119, 121, 121, 132, 132, 150, 176, 176, 178, 276, 296, 301, 306, 306, 311]}, "(ζ, ζ, 0)": {"ζ = 0": [-18, -18, -18, 0, 0, 0, 61, 61, 61, 63, 63, 69, 102, 102, 112, 117, 117, 117, 147, 147, 147, 178, 178, 178, 276, 276, 313, 313, 325, 333], "ζ = 1/2": [38, 39, 40, 42, 52, 60, 61, 63, 66, 68, 76, 89, 91, 97, 105, 115, 118, 124, 141, 142, 143, 161, 175, 177, 279, 283, 295, 306, 313, 330], "ζ = 1": [-10, 47, 47, 49, 49, 58, 64, 64, 64, 74, 74, 79, 105, 105, 111, 119, 121, 121, 132, 132, 150, 176, 176, 178, 276, 296, 301, 306, 306, 311]}, "(ζ, ζ, ζ)": {"ζ = 0": [-18, -18, -18, 0, 0, 0, 61, 61, 61, 63, 63, 69, 102, 102, 112, 117, 117, 117, 147, 147, 147, 178, 178, 178, 276, 276, 313, 313, 325, 333], "ζ = 1/4*": [26, 27, 27, 31, 31, 50, 61, 61, 63, 70, 70, 73, 98, 98, 110, 114, 120, 120, 144, 144, 146, 170, 170, 179, 280, 280, 302, 302, 319, 337], "ζ = 1/2": [40, 40, 43, 46, 46, 64, 64, 66, 66, 74, 74, 91, 91, 95, 96, 109, 124, 124, 140, 140, 145, 161, 161, 181, 279, 279, 295, 295, 316, 338]}}, "density_of_states": {"bin_width_cm-1": 20, "percent_of_modes": [1, 6, 12, 19, 6, 11, 8, 7, 10, 0, 0, 0, 0, 3, 7, 7, 3], "percent_imaginary": 0.4}, "mean_frequency_cm-1": null, "zero_point_energy_meV_per_atom": null, "vibrational_entropy_J_per_K_mol_atoms": null, "isochoric_heat_capacity_J_per_K_mol_atoms": null}, "structure": {"cell": {"a": 9.968}, "sites": [["Rb", "8c", 0.25, 0.25, 0.25], ["Ag", "4a", 0, 0, 0], ["Rh", "4b", 0.5, 0.5, 0.5], ["Cl", "24e", 0.2632, 0, 0]], "relaxed_in": "r²SCAN+rVV10", "starting_structure": "a calculated one from the Open Quantum Materials Database"}, "ground_state": {"method": "r²SCAN+rVV10", "program": "our DFT code", "energy_above_hull_meV_per_atom": 0, "magnetic_order": "none"}, "notes_on_the_results": {"notes": ["There are imaginary modes at 3 of the 6 wavevectors that were calculated. The lowest calculated mode is 18i cm⁻¹ at Γ. It has 100% of its kinetic energy on Cl. Cl moves furthest. So the crystal would probably distort at 0 K, unless zero-point motion prevents it. Heat can make such a structure stable, which harmonic phonons can't show.", "The sums over the modes don't count as values, since they need every mode to be real. With every imaginary mode, which is 0.4% of all, taken as a real one of the same size, the sums over the zone give a mean frequency of 136 cm⁻¹, a zero-point energy of 25.3 meV per atom, and at 298 K an entropy of 42.0 and a heat capacity of 23.7 J/(K·mol of atoms). The lowest gap in the spectrum runs from 124 to 132 cm⁻¹."]}, "run_times": {"this_property": ["Our DFT code, r²SCAN+rVV10 single point (10 atoms, 128 k-points): 11 s on 4 vCPUs (Intel Xeon).", "Our DFT code, r²SCAN+rVV10 single point, 24 runs: from 6 s (10 atoms, 128 k-points) to 95 s (40 atoms, 32 k-points) on 16 vCPUs, summing to 15 min.", "Our DFT code, r²SCAN DFPT permittivity and Born charges with their ground state (10 atoms, 5×5×5 k-mesh, further k-points of its own for the field's response): 9 s on 16 vCPUs (AMD EPYC).", "phonopy, phonon spectrum and thermal properties from given force constants (10 atoms): 3 s on 4 vCPUs (Intel Xeon).", "phonopy, phonon density of states from given force constants (10 atoms): 2 s on 4 vCPUs (Intel Xeon).", "phonopy, phonon dispersion from given force constants (10 atoms): 2 s on 4 vCPUs (Intel Xeon).", "Together these used 4.0 vCPU-hours."]}}